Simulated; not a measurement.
{"formula": "RhCu5Au2", "space_group": "I4/mmm", "property": "orbital make-up of the electronic states", "method": {"name": "r²SCAN, with Löwdin's projections of the states", "program": "our DFT code", "known_error": "In our tests on 61 crystals, our DFT code and VASP agreed within 0.05 eV on a centre and 1 point on a share nine times in ten, but another choice of orbitals often changes a share by 10 to 60% of itself, and typically moves a centre by 0.1 eV, or by 0.3 for an early metal's d and 0.7 for a metal's p."}, "notes": ["Our DFT code projects the states on free atoms' orbitals, made orthogonal by Löwdin's method, and our own script averages over energy, so counts and shares are approximate.", "A shell's centre is the mean energy of the middle 80% of its filled states, over all its element's atoms, and its marks are the means around their 10% and 90% points. Its count includes its share of the bonds, so a formally empty shell has one too.", "Energies are from the Fermi level, and states are counted down to −12 eV. A shell may have gaps between its marks, so its centre is a mean and needn't be a level. Weight in a distant band can pull a mark far out, and the centre too.", "Densities of states are of both spins, and are converged to about 5%, except beside narrow peaks and in dips. Those at the Fermi level are averaged over about 0.1 eV, so beside a steep edge they take in its tail.", "These states are calculated without spin–orbit coupling, which would split Au 5d."], "caution": "Some of these results are doubtful; see the notes after them.", "values": {"filled_shells": {"Rh 4d": {"electrons_per_atom": 8.7, "centre_eV": -2.2, "lower_mark_eV": -4.5, "upper_mark_eV": -0.6}, "Cu 3d": {"electrons_per_atom": 9.8, "centre_eV": -2.65, "lower_mark_eV": -4.3, "upper_mark_eV": -1.4}, "Au 5d": {"electrons_per_atom": 9.7, "centre_eV": -4.99, "lower_mark_eV": -6.8, "upper_mark_eV": -2.4}}, "states_at_the_fermi_level_per_eV_per_atom": 0.26, "mean_states_per_eV_per_atom_in_ranges_from_the_fermi_level": {"−1.5 to 0 eV": 0.89, "−0.3 to 0 eV": 0.2, "0 to 0.3 eV": 0.35, "0 to 1.5 eV": 0.31}, "shares_at_the_fermi_level_percent": {"Rh 4d": 33, "Cu 3d": 22, "Au 5d": 4, "the rest": 41}, "states_at_the_fermi_level_per_eV_per_atom_of_its_element": {"Rh 4d": 0.67, "Cu 3d": 0.09, "Au 5d": 0.043}}, "structure": {"cell": {"a": 3.934, "c": 13.791}, "sites": [["Rh", "2a", 0, 0, 0], ["Cu", "2b", 0, 0, 0.5], ["Cu", "8g", 0, 0.5, 0.1162], ["Au", "4e", 0, 0, 0.2487]], "relaxed_in": "r²SCAN", "starting_structure": "a calculated one from the Alexandria database"}, "ground_state": {"method": "r²SCAN", "program": "our DFT code", "energy_above_hull_meV_per_atom": 30, "magnetic_order": "none"}, "notes_on_the_results": {"notes": ["Within 1.5 eV of the Fermi level the density of states, per eV and atom and averaged over about 0.1 eV, is highest (1.83) at −1.00 eV. It stays above half of that from −1.28 to −0.58 eV. Within 1.5 eV of the Fermi level it is lowest (0.20) at −0.10 eV.", "The rest of the states lies in shells that aren't named, such as most elements' outer s, or in no orbital, as between the atoms. At the Fermi level it is so large that the named shells are a poor description. Most metals' empty p shells aren't projected on, so their neighbours' counts and shares take in part of that weight."]}, "run_times": {"this_property": ["Our DFT code, r²SCAN single point with density of states (8 atoms, 9×9×9 k-mesh, 17×17×17 k-mesh for the density of states): 19 s on 16 vCPUs (AMD EPYC)."]}}